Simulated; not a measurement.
{"formula": "Ba2TmNbO6", "space_group": "Fm-3m", "property": "effective masses", "method": {"name": "r²SCAN without spin–orbit coupling or phonons, as the bare bands' conductivity masses, averaged over each edge's carriers at 300 K", "program": "Our DFT code and BoltzTraP2 26.3.1", "known_error": "We have no test with 4f electrons in the core, and in our tests against HSE06 with spin–orbit coupling, r²SCAN's mean masses were 8% off for the electrons of 12 semiconductors and 13% off for the holes of nine, which were mostly too light."}, "notes": ["The distance to the next band is the least at one k-point, among the states within 0.1 eV of the edge.", "Real 4f levels, which are left out, can lie within the gap, and then take the place of a band edge.", "The remaining notes are on the crystal's structure and ground state.", "Tm is calculated as trivalent, with its 4f electrons held in the core, so their moment and levels are left out. Its PAW file is pslibrary's, regenerated with an added f projector that was set by agreement with VASP.", "Tm's empty 4f level may really lie below the conduction band, and narrow the gap.", "The gap in r²SCAN is usually too narrow, unless a real 4f level lies inside it."], "values": {"electron_mass_mₑ": 0.78, "electron_density_of_states_mass_mₑ": 4.9, "effective_density_of_conduction_states_at_300_K_per_cm3": 2.7e+20, "conduction_bottom_at": "Γ", "distance_to_the_next_conduction_band_eV": 0.0, "hole_mass_mₑ": 2.2, "hole_density_of_states_mass_mₑ": 7.1, "effective_density_of_valence_states_at_300_K_per_cm3": 4.8e+20, "valence_top_at": "Γ", "distance_to_the_next_valence_band_eV": 0.0}, "structure": {"cell": {"a": 8.396}, "sites": [["Ba", "8c", 0.25, 0.25, 0.25], ["Tm", "4a", 0, 0, 0], ["Nb", "4b", 0.5, 0.5, 0.5], ["O", "24e", 0.2622, 0, 0]], "relaxed_in": "r²SCAN", "starting_structure": "a calculated one from the Materials Project"}, "ground_state": {"method": "r²SCAN", "program": "our DFT code", "energy_above_hull_meV_per_atom": 0, "magnetic_order_without_4f_moments": "none"}, "notes_on_the_results": {"notes": ["Three bands meet at the conduction bottom.", "Three bands meet at the valence top."]}, "run_times": {"this_property": ["Our DFT code, r²SCAN single point with band energies, 4 runs (10 atoms, 4×4×4 k-mesh): from 5 s (bands at 1 k-point) to 17 s (bands at 104 k-points) on 4 vCPUs (AMD EPYC), summing to 40 s.", "Our DFT code, r²SCAN single point with band energies, 3 runs (10 atoms, 4×4×4 k-mesh): from 8 s (bands at 236 k-points) to 23 s (bands at 320 k-points) on 16 vCPUs (AMD EPYC), summing to 44 s.", "BoltzTraP2, band interpolation and Boltzmann transport (10 atoms, 9 bands, 409 irreducible k-points): 17 s on 4 vCPUs (AMD EPYC).", "Together these used 16 vCPU-minutes."]}}